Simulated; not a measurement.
{"material": "amorphous B₀.₈Hf₀.₂O₁.₃₇N₀.₁₅ on GaN", "family": "amorphous insulators on GaN and silicon carbide", "design": {"channel": "GaN", "host": "B", "guest": "Hf", "share": 0.2, "nitrogen": 0.1}, "what": "one cell of amorphous B₀.₈Hf₀.₂O₁.₃₇N₀.₁₅", "formula": "Hf10B40N8O68", "method": "Quenched from the melt with the learned potential PET-MAD, which also gave the vibrations, and relaxed with its cell in r²SCAN (our DFT code). The gap with vibrations is from one snapshot, so its difference from the gap at rest is noisy. A gap is at Γ. It passes over one filled level for every 20 anions, and up to as many empty ones that are spread over fewer than ten atoms. The optical permittivity is from r²SCAN in VASP.", "check_against_measurements": {"summary": "Barriers for holes were compared with 18 photoemission values from three groups, mostly of simple oxides on GaN. A change of insulator within one group's values was 0.63 eV off, against 1.03 eV for predicting no change, but among the metal oxides alone it was hardly better than predicting no change. Barriers for electrons failed the same check (1.6 eV off, no better than no change), and oxynitrides, the interface's own dipole and the other properties are unchecked.", "properties": {"barrier for holes": {"bar": "missed, with an error in a change of 0.63 eV, where 0.5 was allowed and predicting no change gives 1.03", "least_change_taken_as_resolved": "0.65 eV"}}, "failed": {"barrier for electrons": "an error in a change of 1.63 eV, against a bar of 0.50 and 1.60 for predicting no change"}}, "known_limit": "Against 12 measured cases on GaN and SiC, ten of this method's conduction edges were within about 0.8 eV, as often high as low. MgO's was about 3 eV too low, and that of an oxide of Al and Ti 1.5 eV too high. So a change in the barrier for electrons between insulators was no better than predicting none.", "caveats": ["By our own rule, a cell is partly crystallised if its cations' strongest Bragg peak is over half a perfect crystal's. Glassy ones have 0.15 to 0.4 of it, and some lie between.", "The hybrid's gaps of these glasses can miss those of real films by about 2 eV either way. Silica's is 9.9 eV against a measured 8.9 (Afanas'ev and Stesmans, 2000), and MgO's barriers on GaN are 2.3 eV for holes and 0.1 for electrons, against a measured 1.2 and 2.8 (Supardan and colleagues, 2019)."], "quench_ps": 13.8, "partly_crystallised": false, "density_g_cm3": 3.297, "optical_permittivity_zz": 2.518, "gap_ev": {"r2scan": 5.268, "hse06": 6.346, "dielectric_dependent_pbe0": 8.536, "dielectric_dependent_pbe0_with_vibrations": 8.111}, "cations": {"B": {"anions_around": 3.025, "median_bond_angstrom": 1.38}, "Hf": {"anions_around": 5.9, "median_bond_angstrom": 2.089}}, "largest_force_left_ev_angstrom": 0.043, "structure_from_learned_potential": {"lattice_angstrom": [[12.039, 0.0, 0.0], [0.0, 12.039, 0.0], [0.0, 0.0, 12.039]], "sites_fractional": [["O", 0.1119, 0.8716, 0.8412], ["O", 0.9836, 0.3175, 0.468], ["Hf", 0.2741, 0.4568, 0.2828], ["O", 0.6488, 0.2008, 0.0913], ["B", 0.625, 0.5797, 0.1892], ["Hf", 0.1507, 0.9892, 0.7341], ["O", 0.0218, 0.0598, 0.4518], ["B", 0.0774, 0.6963, 0.5694], ["B", 0.3102, 0.9754, 0.5759], ["O", 0.3594, 0.938, 0.4776], ["O", 0.8286, 0.4078, 0.5366], ["O", 0.7742, 0.2294, 0.7288], ["B", 0.4225, 0.5577, 0.1296], ["B", 0.5946, 0.2468, 0.336], ["O", 0.9252, 0.7232, 0.9618], ["B", 0.076, 0.1581, 0.047], ["O", 0.1015, 0.2323, 0.3302], ["Hf", 0.6944, 0.4873, 0.5707], ["N", 0.6608, 0.7808, 0.5182], ["B", 0.9652, 0.0275, 0.543], ["O", 0.6305, 0.4738, 0.2284], ["O", 0.9798, 0.2108, 0.0165], ["O", 0.8183, 0.5787, 0.8927], ["B", 0.7819, 0.5009, 0.8181], ["O", 0.2086, 0.7008, 0.8007], ["O", 0.3482, 0.3349, 0.3598], ["B", 0.2937, 0.8822, 0.4051], ["O", 0.0145, 0.7217, 0.4709], ["O", 0.1672, 0.2539, 0.5069], ["O", 0.1699, 0.739, 0.9804], ["O", 0.0237, 0.9942, 0.6357], ["B", 0.1158, 0.7881, 0.0721], ["B", 0.7005, 0.8686, 0.442], ["O", 0.6899, 0.1366, 0.572], ["O", 0.1896, 0.9272, 0.3772], ["O", 0.9669, 0.8286, 0.2879], ["B", 0.8296, 0.6891, 0.9088], ["B", 0.536, 0.726, 0.08], ["O", 0.5178, 0.0091, 0.9978], ["O", 0.005, 0.6279, 0.6233], ["N", 0.3069, 0.775, 0.361], ["O", 0.0307, 0.8608, 0.052], ["B", 0.5128, 0.3355, 0.6224], ["O", 0.2606, 0.0818, 0.5643], ["B", 0.1957, 0.3965, 0.8424], ["O", 0.8682, 0.9124, 0.9537], ["O", 0.6858, 0.9567, 0.9105], ["O", 0.3232, 0.6043, 0.0979], ["B", 0.9205, 0.2702, 0.0951], ["O", 0.3995, 0.2106, 0.0746], ["B", 0.8559, 0.8206, 0.2922], ["O", 0.3904, 0.4644, 0.9366], ["B", 0.5637, 0.7402, 0.5741], ["O", 0.3832, 0.5778, 0.3534], ["B", 0.635, 0.4548, 0.3402], ["B", 0.0918, 0.3101, 0.4295], ["O", 0.469, 0.7894, 0.6021], ["O", 0.1482, 0.1212, 0.968], ["O", 0.7955, 0.8289, 0.1931], ["O", 0.183, 0.7273, 0.577], ["O", 0.9711, 0.2944, 0.1952], ["N", 0.2045, 0.1485, 0.7758], ["O", 0.2104, 0.3004, 0.9159], ["B", 0.5731, 0.9471, 0.9233], ["B", 0.0777, 0.5162, 0.3933], ["N", 0.6838, 0.9872, 0.4345], ["O", 0.7495, 0.7681, 0.8844], ["B", 0.7292, 0.2442, 0.0271], ["Hf", 0.1785, 0.0999, 0.4135], ["O", 0.1796, 0.493, 0.895], ["N", 0.9745, 0.5205, 0.4494], ["O", 0.619, 0.3477, 0.3795], ["Hf", 0.3006, 0.6021, 0.9306], ["Hf", 0.1124, 0.7701, 0.3304], ["O", 0.5182, 0.8718, 0.8548], ["B", 0.9416, 0.8335, 0.9886], ["B", 0.3539, 0.678, 0.3612], ["B", 0.7642, 0.7273, 0.4801], ["N", 0.288, 0.9151, 0.6717], ["O", 0.4247, 0.2709, 0.638], ["O", 0.5669, 0.6229, 0.5962], ["O", 0.8511, 0.0257, 0.5488], ["Hf", 0.522, 0.1107, 0.1252], ["O", 0.7131, 0.6508, 0.2031], ["O", 0.102, 0.1488, 0.1578], ["B", 0.0577, 0.2294, 0.226], ["B", 0.7461, 0.0518, 0.5188], ["O", 0.654, 0.5348, 0.4146], ["B", 0.9281, 0.4142, 0.4848], ["B", 0.7665, 0.8786, 0.914], ["O", 0.723, 0.5268, 0.7274], ["O", 0.1378, 0.4161, 0.391], ["O", 0.8146, 0.2999, 0.0791], ["Hf", 0.2592, 0.2478, 0.6474], ["O", 0.6255, 0.7939, 0.0996], ["N", 0.5265, 0.6192, 0.1324], ["O", 0.4145, 0.4492, 0.1677], ["O", 0.3181, 0.1419, 0.3274], ["O", 0.4085, 0.7082, 0.8279], ["O", 0.6673, 0.1631, 0.348], ["O", 0.4563, 0.7571, 0.0052], ["O", 0.8218, 0.6407, 0.5261], ["B", 0.9432, 0.6227, 0.5161], ["B", 0.1878, 0.1878, 0.8834], ["B", 0.4646, 0.7821, 0.893], ["O", 0.4928, 0.2219, 0.2845], ["B", 0.7111, 0.7591, 0.1677], ["O", 0.6261, 0.3109, 0.6324], ["O", 0.5118, 0.4463, 0.59], ["O", 0.8088, 0.3918, 0.8437], ["O", 0.2108, 0.3789, 0.1556], ["N", 0.791, 0.8047, 0.3922], ["O", 0.5772, 0.0137, 0.2546], ["O", 0.7241, 0.23, 0.9147], ["B", 0.4729, 0.5549, 0.6081], ["B", 0.7008, 0.2199, 0.6452], ["O", 0.1397, 0.5939, 0.3354], ["O", 0.207, 0.3775, 0.7327], ["B", 0.7698, 0.2874, 0.8285], ["B", 0.6384, 0.0494, 0.3415], ["B", 0.3823, 0.233, 0.3252], ["B", 0.1569, 0.7735, 0.8692], ["Hf", 0.3222, 0.7426, 0.6724], ["Hf", 0.3317, 0.3528, 0.0466], ["O", 0.1521, 0.7631, 0.1728], ["O", 0.3707, 0.5837, 0.6302]]}, "structure_after_r2scan": {"lattice_angstrom": [[11.694, -0.429, 0.076], [-0.429, 11.894, -0.018], [0.076, -0.018, 12.393]], "sites_fractional": [["O", 0.1181, 0.8672, 0.8514], ["O", 0.9569, 0.3054, 0.4606], ["Hf", 0.263, 0.4463, 0.2644], ["O", 0.6548, 0.2072, 0.096], ["B", 0.6302, 0.5792, 0.1953], ["Hf", 0.141, 0.9788, 0.7342], ["O", 0.9975, 0.0282, 0.4617], ["B", 0.0815, 0.6972, 0.5719], ["B", 0.305, 0.9805, 0.5828], ["O", 0.3574, 0.9382, 0.4913], ["O", 0.8154, 0.407, 0.5418], ["O", 0.7488, 0.2343, 0.7326], ["B", 0.4257, 0.5444, 0.1293], ["B", 0.5807, 0.2462, 0.3385], ["O", 0.9462, 0.734, 0.97], ["B", 0.0693, 0.1567, 0.0438], ["O", 0.0698, 0.2063, 0.3283], ["Hf", 0.6924, 0.503, 0.5732], ["N", 0.6772, 0.7942, 0.5214], ["B", 0.9442, 0.0064, 0.5581], ["O", 0.6315, 0.4752, 0.2396], ["O", 0.9815, 0.2188, 0.0115], ["O", 0.8377, 0.593, 0.8802], ["B", 0.7867, 0.5161, 0.8099], ["O", 0.2278, 0.7084, 0.813], ["O", 0.3314, 0.3258, 0.3424], ["B", 0.293, 0.8765, 0.4194], ["O", 0.0304, 0.7158, 0.4684], ["O", 0.143, 0.2449, 0.4985], ["O", 0.1947, 0.7478, 0.9878], ["O", 0.0061, 0.9678, 0.6424], ["B", 0.1472, 0.8001, 0.0782], ["B", 0.7151, 0.8802, 0.4412], ["O", 0.6804, 0.1496, 0.5659], ["O", 0.1874, 0.914, 0.3872], ["O", 0.9725, 0.7951, 0.2737], ["B", 0.8513, 0.7022, 0.9091], ["B", 0.5486, 0.7127, 0.0738], ["O", 0.5325, 0.9991, 0.0099], ["O", 0.0008, 0.6223, 0.6164], ["N", 0.3118, 0.7687, 0.3784], ["O", 0.0626, 0.8716, 0.0624], ["B", 0.4974, 0.3431, 0.621], ["O", 0.2393, 0.076, 0.5644], ["B", 0.197, 0.3967, 0.8344], ["O", 0.9016, 0.9266, 0.9669], ["O", 0.7141, 0.9676, 0.9327], ["O", 0.3231, 0.5876, 0.1033], ["B", 0.9194, 0.2754, 0.0868], ["O", 0.4023, 0.2002, 0.0719], ["B", 0.8635, 0.8198, 0.289], ["O", 0.4004, 0.4652, 0.9424], ["B", 0.5766, 0.7566, 0.5811], ["O", 0.3773, 0.5721, 0.3405], ["B", 0.6221, 0.4569, 0.3486], ["B", 0.0665, 0.2938, 0.419], ["O", 0.4882, 0.8112, 0.6153], ["O", 0.1455, 0.1237, 0.9678], ["O", 0.7999, 0.8454, 0.1979], ["O", 0.1844, 0.7413, 0.5964], ["O", 0.9572, 0.2819, 0.1919], ["N", 0.1789, 0.1464, 0.7711], ["O", 0.2151, 0.301, 0.9038], ["B", 0.5974, 0.9459, 0.9387], ["B", 0.0681, 0.5025, 0.3799], ["N", 0.6909, 0.9973, 0.4317], ["O", 0.7742, 0.7824, 0.8895], ["B", 0.7248, 0.2602, 0.0216], ["Hf", 0.1547, 0.0847, 0.4169], ["O", 0.1891, 0.495, 0.8852], ["N", 0.9702, 0.5124, 0.4455], ["O", 0.5927, 0.3492, 0.3854], ["Hf", 0.3164, 0.6028, 0.9357], ["Hf", 0.1218, 0.7564, 0.3205], ["O", 0.5476, 0.8685, 0.8653], ["B", 0.9719, 0.8455, 0.9973], ["B", 0.3533, 0.6712, 0.3639], ["B", 0.7754, 0.7381, 0.4776], ["N", 0.2952, 0.9286, 0.683], ["O", 0.4025, 0.275, 0.6303], ["O", 0.5692, 0.6376, 0.5992], ["O", 0.8315, 0.0278, 0.5778], ["Hf", 0.5247, 0.1068, 0.13], ["O", 0.7205, 0.6585, 0.2072], ["O", 0.0819, 0.135, 0.1521], ["B", 0.0366, 0.2103, 0.2224], ["B", 0.7376, 0.0609, 0.5251], ["O", 0.6411, 0.5384, 0.4216], ["B", 0.9136, 0.4061, 0.483], ["B", 0.7953, 0.892, 0.9272], ["O", 0.7244, 0.5443, 0.7253], ["O", 0.1181, 0.3991, 0.3708], ["O", 0.8221, 0.32, 0.0575], ["Hf", 0.233, 0.2457, 0.6393], ["O", 0.6386, 0.7897, 0.0909], ["N", 0.5338, 0.6105, 0.1331], ["O", 0.4158, 0.434, 0.1637], ["O", 0.2956, 0.1271, 0.3246], ["O", 0.4325, 0.7001, 0.8168], ["O", 0.6621, 0.1737, 0.3496], ["O", 0.4718, 0.7284, 0.9924], ["O", 0.8243, 0.6443, 0.516], ["B", 0.9481, 0.6182, 0.5083], ["B", 0.1771, 0.1873, 0.8771], ["B", 0.4904, 0.7703, 0.8867], ["O", 0.4802, 0.2092, 0.2841], ["B", 0.7198, 0.766, 0.1663], ["O", 0.6107, 0.3184, 0.631], ["O", 0.5019, 0.4579, 0.5995], ["O", 0.8015, 0.4048, 0.8326], ["O", 0.2039, 0.3595, 0.1407], ["N", 0.8053, 0.8177, 0.3914], ["O", 0.5852, 0.013, 0.2545], ["O", 0.6984, 0.2498, 0.9146], ["B", 0.4677, 0.5687, 0.6053], ["B", 0.6846, 0.2293, 0.6431], ["O", 0.1335, 0.5803, 0.3173], ["O", 0.1945, 0.3755, 0.7271], ["B", 0.7503, 0.2998, 0.8253], ["B", 0.6427, 0.0556, 0.3413], ["B", 0.3644, 0.2222, 0.3173], ["B", 0.174, 0.7773, 0.8798], ["Hf", 0.3335, 0.7558, 0.679], ["Hf", 0.334, 0.3391, 0.0403], ["O", 0.1882, 0.7792, 0.1748], ["O", 0.3632, 0.6001, 0.6126]]}, "run_times": ["r²SCAN and HSE06 on the channel's crystal in our DFT code (4 atoms): 11 s on 16 vCPUs (Intel Xeon).", "melt, quench and vibrations of the glass with PET-MAD, 6 runs (126 atoms): 2,631 to 3,437 s each on 4 vCPUs (AMD EPYC).", "r²SCAN relaxation of the glass in our DFT code, 6 runs (126 atoms): 269 to 983 s each on 16 vCPUs (AMD EPYC, Intel Xeon).", "levels of the glass in our DFT code, once with HSE06 and twice with dielectric-dependent PBE0, 6 runs (126 atoms): 377 to 813 s each on 16 vCPUs (AMD EPYC, Intel Xeon).", "melt and quench of the insulator on the channel with PET-MAD, 10 runs (303 atoms): 735 to 3,627 s each on 16 vCPUs (AMD EPYC, Intel Xeon).", "r²SCAN relaxation of the stack in our DFT code, 10 runs (393 atoms): 541 to 1,406 s each on 16 vCPUs (AMD EPYC, Intel Xeon)."]}